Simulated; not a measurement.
{"formula": "Cs2K3TlBr6", "space_group": "C2/m", "property": "spin–orbit splittings at the band edges", "method": {"name": "r²SCAN with spin–orbit coupling", "program": "dft", "known_error": "In our tests on 11 semiconductors with no atom heavier than tellurium, r²SCAN's split-off energies were typically 5% under the measured ones (in Carrier and Wei, arXiv:cond-mat/0403409), while its gaps are usually too narrow, and its spin splittings have had only one test against measurement (Sakano et al., arXiv:1205.3005)."}, "notes": ["The bands, and so the gap, were made self-consistent with spin–orbit coupling, with no atom moved.", "The crystal has an inversion, which with time reversal keeps every level twofold, so no band's spins are split.", "The ground state's gap with the coupling is from another run, whose band edges were sought in another way.", "Coordinates of k are in the reciprocal axes of the conventional cell.", "The remaining notes are on the crystal's structure and ground state.", "Without spin–orbit coupling, the gap in r²SCAN+rVV10 of a halide of Tl or Pb is typically about 10% too narrow.", "With spin–orbit coupling a gap in r²SCAN+rVV10 is usually too narrow, so it needn't be nearer the real one than the gap without."], "caution": "Some of these results are doubtful; see the notes after them.", "values": {"r²SCAN_gap_without_the_coupling_eV": 4.29, "r²SCAN_gap_with_the_coupling_eV": 3.97, "valence_top_at": "zone-boundary point k = (1, 0, −0.5)", "conduction_bottom_at": "zone-boundary point k = (1, 0, −0.5)", "valence_spin_splitting_meV": 0, "valence_spin_splitting_coefficient_α_eV_Å": 0, "conduction_spin_splitting_meV": 0, "conduction_spin_splitting_coefficient_α_eV_Å": 0}, "structure": {"cell": {"a": 20.991, "b": 4.751, "c": 9.673, "beta": 104.55}, "sites": [["Cs", "4i", 0.3346, 0, 0.1688], ["K", "2a", 0, 0, 0], ["K", "4i", 0.3328, 0, 0.6635], ["Tl", "2c", 0, 0, 0.5], ["Br", "4i", 0.1599, 0, 0.1011], ["Br", "4i", 0.1668, 0, 0.5639], ["Br", "4i", 0.4931, 0, 0.7474]], "relaxed_in": "r²SCAN+rVV10", "starting_structure": "a calculated one from the Alexandria database"}, "ground_state": {"method": "r²SCAN+rVV10", "program": "dft", "energy_above_hull_meV_per_atom": 32, "magnetic_order": "none"}, "notes_on_the_results": {"notes": ["Without the coupling, the conduction edge at the zone-boundary point k = (0, 0, 0.5) has three levels within 1.38 eV. With it, the second pair of levels there lies 973 meV higher than the first, and the third 1.65 eV higher. The closest fit to one threefold level has a split-off energy of 787 meV. That doesn't count as a value, since levels so far apart may be unrelated, and fit by chance.", "Without the coupling, the valence edge isn't a threefold level that lies clear of the other bands, so it gets no split-off energy."]}, "run_times": {"this_property": ["r²SCAN single point, 2 runs (12 atoms): 9 s (24 k-points) and 22 s (96 k-points) on 4 vCPUs (Intel Xeon).", "r²SCAN single point with band energies, 2 runs (12 atoms, 24 k-points): 8 s (bands at 48 k-points) and 23 s (bands at 76 k-points) on 16 vCPUs (Intel Xeon).", "r²SCAN+SOC single point with band energies (12 atoms, 24 k-points, with a search for the band edges over many further k-points): 12 s on 16 vCPUs (Intel Xeon).", "Together these used 14 vCPU-minutes."]}}